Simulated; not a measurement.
{"material": "amorphous SiO₂/largely crystalline HfO₂ with an oxide layer of 75% P and 25% Ta", "family": "dipole layers between amorphous silica and largely crystalline hafnia", "design": {"dopant": "Ta", "codopant": "P", "share": 75}, "added_cations_1e14_per_cm2": {"P": 5.44, "Ta": 1.81}, "method": "Learned potentials made this structure. NEP89 quenched the two films, and PET-MAD relaxed them, and then, with every mass set to 25 u, melted the middle of the stack at 5000 K, held it at 3200 K for 4.5 ps, cooled it to 1400 K in 9 ps and then to 100 K, and relaxed it. r²SCAN at 500 eV (PAW, Γ point, dipole correction) then relaxed it for up to 12 steps, towards 0.12 eV/Å. Atoms tagged 0 stayed where the potentials put them, and those tagged 2 moved as one body. The undoped stacks' and crystalline oxides' values were calculated beforehand in the DFT code, with the same PAW files. A threshold shift is the vacuum step of a blank, which is the same stack with a layer of HfO₂, less this stack's. In trials with P alone, no chain of bonds joined the silica to the hafnia in 3 of 16 cells. The shift of such a cell is that of two separate faces with the oxide between them, and not of a bonded gate stack.", "check_against_measurements": "This method missed its check: for six elements, differences between mean shifts were 0.32 V off, where 0.25 was allowed and predicting no change gives 0.44. That supports a large change's direction, and not its size. The other quantities are unchecked.", "limits": "There is no silicon channel, gate metal or fixed charge, and the layer was put at the interface by hand. The potentials have no explicit long-range electrostatics. PET-MAD's energies favour large dipoles more than r²SCAN's do, so it probably exaggerates differences between layers. The slab's free faces can set its gap. The melt's height is fixed by an assumed volume for each oxide, which the added thickness mostly repeats.", "note": "This is one small glass. Its step scatters from glass to glass by 0.6 to 1.2 V, depending on the layer, so only the mean of many is a prediction. A state's shares are as the DFT code divides it among the atoms, and another division would give other shares.", "zero_of_the_shifts": "The blank only adds HfO₂ to HfO₂, which should shift nothing, yet its vacuum step lies 0.26 ± 0.05 V from that of the stack with no layer, for an unknown cause. So the zero of these shifts is unsure by about that much, and those from the blank were mostly more negative than the measured ones.", "r2SCAN": {"vacuum_step_hafnia_less_silica_eV": -1.823, "slab_gap_eV": 3.922, "highest_filled_state_shares": {"O": 0.94, "Si": 0.01, "Hf": 0.0, "Ta": 0.0, "P": 0.05}, "lowest_empty_state_shares": {"O": 0.36, "Si": 0.0, "Hf": 0.1, "Ta": 0.53, "P": 0.02}, "threshold_shift_V": 0.127, "largest_force_left_eV_per_angstrom": 0.1, "dopants": {"P": {"effective_coordination_number": 3.89, "oxygen_bond_angstrom": 1.536, "share_of_its_oxygens_on_Si": 0.1, "share_of_its_oxygens_on_Hf": 0.48}, "Ta": {"effective_coordination_number": 5.25, "oxygen_bond_angstrom": 1.946, "share_of_its_oxygens_on_Si": 0.0, "share_of_its_oxygens_on_Hf": 0.64}}, "Si_O_Si_bridges": 47, "oxygens_on_one_Si": 2, "O_O_bonds": 0}, "structure_from_the_learned_potentials": {"cell_angstrom": [10.5, 10.5, 30.0], "elements": "O O O O O Si Si O O O O O O O Si O O Si O O O Si Si Si Si O O Si O O O Si O Si O O O O O O O Si O O O Si O Si O O Si Si O O Si O Si O O Si Si O O O Si O Si O O Si O Si O O O O Hf Hf O Hf Hf O O O O O O O O Hf O O Hf Hf O Hf O Hf Hf O O O Hf O Hf Hf O Hf O Hf O O O O Hf O Hf Hf O Hf O Hf O Hf O O O O O O O O O O O O O O O Hf Hf Hf O O Ta P O O O O P O O O O O O O P P O O Ta O O P P O O O O O", "tags": "0001000011000001111000010111010011111001001001101011111011010011100111102112122122111112222121222111112112221121221212221112111222121122212121121111111111111111111111111111", "positions_angstrom": [[8.595, 2.858, 5.087], [7.49, 2.323, 7.398], [4.572, 2.184, 7.682], [4.33, 6.255, 11.968], [8.938, 7.068, 8.339], [7.246, 3.088, 5.988], [4.482, 1.883, 6.093], [7.182, 4.684, 6.271], [8.297, 3.964, 12.264], [4.729, 0.079, 9.293], [0.291, 10.341, 7.752], [3.583, 8.041, 5.635], [9.866, 8.601, 6.046], [5.073, 6.066, 6.2], [10.054, 2.414, 5.69], [10.328, 4.55, 11.065], [1.895, 5.821, 11.897], [4.667, 1.694, 9.212], [3.357, 2.126, 10.074], [5.875, 2.416, 5.408], [7.478, 7.368, 6.237], [3.532, 6.531, 6.239], [8.811, 2.454, 8.32], [4.371, 7.869, 11.742], [6.568, 6.095, 6.774], [8.584, 3.602, 9.418], [2.296, 9.87, 10.249], [3.363, 2.07, 11.713], [2.935, 6.519, 7.76], [3.343, 4.897, 9.877], [10.207, 0.818, 5.352], [3.209, 9.513, 6.223], [3.273, 3.618, 12.189], [9.958, 8.743, 11.543], [0.654, 9.465, 12.346], [2.256, 1.012, 12.276], [9.021, 1.145, 9.23], [2.65, 5.409, 5.426], [6.499, 6.269, 8.395], [5.983, 2.179, 10.075], [4.184, 0.282, 5.848], [2.167, 3.931, 5.967], [1.04, 5.981, 9.355], [8.343, 9.506, 7.864], [10.048, 2.59, 7.3], [7.675, 6.816, 9.354], [4.728, 1.328, 12.189], [9.527, 10.202, 8.762], [7.99, 5.795, 10.536], [0.786, 3.398, 5.263], [3.291, 5.097, 11.508], [2.134, 9.925, 11.876], [9.899, 9.372, 10.064], [4.211, 8.145, 10.121], [0.633, 5.926, 10.924], [2.064, 4.099, 7.601], [3.585, 9.437, 9.359], [3.231, 8.835, 12.444], [1.741, 9.798, 5.628], [8.76, 4.416, 10.789], [8.673, 8.107, 7.07], [3.147, 9.31, 7.825], [10.266, 7.179, 11.377], [5.834, 8.301, 12.284], [7.091, 8.907, 11.491], [3.262, 2.797, 5.562], [2.335, 5.307, 8.672], [7.222, 8.169, 10.063], [6.804, 10.432, 11.124], [6.175, 1.338, 11.478], [7.194, 1.901, 12.604], [0.245, 10.005, 6.162], [3.939, 2.717, 24.846], [4.454, 6.912, 18.894], [7.873, 10.136, 20.369], [1.498, 2.716, 24.907], [3.965, 1.047, 20.736], [2.647, 4.466, 24.481], [9.147, 7.965, 22.892], [9.272, 1.024, 20.729], [0.059, 6.215, 23.382], [9.188, 9.721, 24.842], [7.457, 3.521, 17.435], [5.908, 4.06, 13.169], [6.468, 6.313, 17.464], [2.513, 0.959, 19.464], [7.87, 8.734, 17.406], [9.187, 2.72, 24.845], [6.746, 2.718, 24.899], [2.646, 0.965, 24.48], [6.427, 0.968, 23.081], [8.202, 5.506, 19.394], [7.893, 4.467, 24.474], [1.066, 6.64, 19.801], [1.498, 9.714, 24.905], [0.06, 2.717, 23.376], [9.15, 0.974, 22.889], [6.36, 2.664, 19.083], [2.696, 4.09, 16.91], [2.847, 4.097, 18.919], [7.248, 1.013, 17.75], [8.026, 2.7, 20.254], [2.646, 7.964, 24.482], [10.451, 2.677, 21.251], [0.448, 0.876, 17.158], [5.309, 6.218, 23.372], [6.423, 4.468, 23.082], [7.894, 7.967, 24.474], [4.706, 9.606, 21.168], [3.925, 4.498, 20.743], [3.899, 0.968, 22.895], [0.867, 7.659, 15.679], [6.747, 6.218, 24.898], [3.94, 9.72, 24.852], [8.868, 8.296, 20.842], [3.898, 7.972, 22.895], [1.445, 2.69, 19.636], [7.896, 0.968, 24.472], [1.175, 0.967, 23.091], [0.062, 9.715, 23.376], [10.096, 6.356, 21.281], [9.239, 4.443, 20.662], [2.539, 5.961, 20.967], [5.309, 2.717, 23.373], [5.087, 6.16, 21.336], [0.324, 4.539, 19.504], [1.194, 5.114, 15.815], [1.173, 4.468, 23.095], [1.5, 6.215, 24.913], [3.942, 6.218, 24.849], [10.302, 1.246, 19.02], [6.748, 9.718, 24.9], [4.687, 2.536, 17.544], [10.223, 9.742, 21.269], [9.144, 4.473, 22.89], [3.896, 4.472, 22.892], [9.188, 6.217, 24.854], [5.245, 2.814, 21.033], [1.175, 7.962, 23.093], [3.884, 7.761, 20.762], [5.308, 9.718, 23.376], [6.672, 9.763, 18.708], [5.531, 0.878, 19.474], [6.425, 7.969, 23.083], [8.188, 7.012, 18.131], [0.612, 6.318, 16.541], [1.479, 2.526, 17.389], [9.612, 6.276, 16.808], [3.023, 8.658, 16.283], [3.805, 0.509, 16.24], [7.19, 3.37, 13.183], [4.96, 9.33, 17.675], [7.199, 7.892, 19.668], [2.136, 8.266, 20.06], [5.856, 1.732, 15.467], [9.406, 1.479, 16.145], [7.885, 3.199, 14.569], [5.44, 4.631, 19.077], [4.508, 1.93, 16.159], [4.411, 9.497, 16.267], [9.781, 7.708, 19.164], [0.94, 9.362, 17.605], [7.674, 2.194, 16.236], [4.271, 5.366, 16.936], [1.191, 10.222, 15.393], [5.156, 5.83, 18.094], [1.499, 9.01, 16.235], [3.51, 2.848, 15.459], [1.479, 6.452, 17.786], [2.723, 2.839, 21.163], [5.224, 9.164, 15.116], [8.516, 8.849, 12.278]]}, "structure_after_r2SCAN": {"cell_angstrom": [10.5, 10.5, 30.0], "elements": "O O O O O Si Si O O O O O O O Si O O Si O O O Si Si Si Si O O Si O O O Si O Si O O O O O O O Si O O O Si O Si O O Si Si O O Si O Si O O Si Si O O O Si O Si O O Si O Si O O O O Hf Hf O Hf Hf O O O O O O O O Hf O O Hf Hf O Hf O Hf Hf O O O Hf O Hf Hf O Hf O Hf O O O O Hf O Hf Hf O Hf O Hf O Hf O O O O O O O O O O O O O O O Hf Hf Hf O O Ta P O O O O P O O O O O O O P P O O Ta O O P P O O O O O", "tags": "0001000011000001111000010111010011111001001001101011111011010011100111102112122122111112222121222111112112221121221212221112111222121122212121121111111111111111111111111111", "positions_angstrom": [[8.595, 2.858, 5.087], [7.49, 2.323, 7.398], [4.572, 2.184, 7.682], [4.349, 6.252, 11.96], [8.938, 7.068, 8.339], [7.246, 3.088, 5.988], [4.482, 1.883, 6.093], [7.182, 4.684, 6.271], [8.26, 4.029, 12.269], [4.752, 0.072, 9.288], [0.291, 10.341, 7.752], [3.583, 8.041, 5.635], [9.866, 8.601, 6.046], [5.073, 6.066, 6.2], [10.054, 2.414, 5.69], [10.328, 4.549, 11.091], [1.91, 5.79, 11.906], [4.689, 1.687, 9.206], [3.39, 2.118, 10.087], [5.875, 2.416, 5.408], [7.478, 7.368, 6.237], [3.532, 6.531, 6.239], [8.811, 2.454, 8.32], [4.388, 7.866, 11.73], [6.568, 6.095, 6.774], [8.595, 3.603, 9.425], [2.32, 9.88, 10.254], [3.412, 2.066, 11.723], [2.935, 6.519, 7.76], [3.347, 4.893, 9.874], [10.207, 0.818, 5.352], [3.209, 9.513, 6.223], [3.338, 3.618, 12.195], [9.978, 8.748, 11.541], [0.671, 9.486, 12.338], [2.314, 1.006, 12.298], [9.019, 1.144, 9.23], [2.65, 5.409, 5.426], [6.499, 6.269, 8.395], [6.012, 2.178, 10.06], [4.184, 0.282, 5.848], [2.167, 3.931, 5.967], [1.042, 5.969, 9.37], [8.343, 9.506, 7.864], [10.048, 2.59, 7.3], [7.675, 6.822, 9.347], [4.789, 1.341, 12.193], [9.527, 10.202, 8.762], [8.013, 5.81, 10.527], [0.786, 3.398, 5.263], [3.312, 5.091, 11.503], [2.16, 9.929, 11.879], [9.906, 9.369, 10.061], [4.217, 8.141, 10.114], [0.645, 5.916, 10.94], [2.064, 4.099, 7.601], [3.598, 9.439, 9.353], [3.248, 8.827, 12.444], [1.741, 9.798, 5.628], [8.763, 4.426, 10.791], [8.673, 8.107, 7.07], [3.147, 9.31, 7.825], [10.307, 7.187, 11.391], [5.847, 8.302, 12.275], [7.11, 8.904, 11.487], [3.262, 2.797, 5.562], [2.335, 5.307, 8.672], [7.224, 8.172, 10.058], [6.836, 10.43, 11.117], [6.224, 1.344, 11.462], [7.267, 1.911, 12.563], [0.245, 10.005, 6.162], [4.062, 2.677, 24.867], [4.623, 6.886, 18.921], [8.02, 10.115, 20.359], [1.62, 2.676, 24.928], [4.113, 1.009, 20.744], [2.769, 4.426, 24.502], [9.27, 7.925, 22.913], [9.428, 0.982, 20.738], [0.181, 6.175, 23.403], [9.31, 9.681, 24.864], [7.636, 3.484, 17.426], [5.981, 3.989, 13.405], [6.63, 6.296, 17.479], [2.684, 0.935, 19.456], [8.037, 8.719, 17.439], [9.31, 2.68, 24.866], [6.868, 2.678, 24.92], [2.768, 0.926, 24.501], [6.549, 0.928, 23.102], [8.357, 5.506, 19.432], [8.015, 4.427, 24.495], [1.211, 6.626, 19.835], [1.62, 9.674, 24.926], [0.183, 2.677, 23.397], [9.272, 0.934, 22.91], [6.522, 2.632, 19.071], [2.909, 4.008, 16.914], [3.007, 4.052, 18.933], [7.369, 0.98, 17.759], [8.181, 2.666, 20.236], [2.769, 7.924, 24.503], [10.593, 2.634, 21.27], [0.679, 0.806, 17.202], [5.431, 6.178, 23.393], [6.545, 4.428, 23.104], [8.016, 7.927, 24.495], [4.863, 9.566, 21.178], [4.078, 4.459, 20.754], [4.021, 0.928, 22.916], [1.09, 7.6, 15.688], [6.869, 6.178, 24.919], [4.062, 9.68, 24.873], [8.993, 8.259, 20.861], [4.02, 7.932, 22.916], [1.601, 2.661, 19.658], [8.018, 0.928, 24.493], [1.297, 0.927, 23.112], [0.184, 9.675, 23.397], [10.239, 6.324, 21.303], [9.38, 4.412, 20.671], [2.695, 5.922, 20.969], [5.431, 2.677, 23.394], [5.233, 6.11, 21.36], [0.464, 4.499, 19.524], [1.383, 5.067, 15.88], [1.295, 4.428, 23.116], [1.622, 6.175, 24.934], [4.065, 6.178, 24.87], [10.488, 1.173, 19.047], [6.87, 9.678, 24.921], [4.818, 2.534, 17.511], [10.348, 9.697, 21.296], [9.266, 4.434, 22.911], [4.018, 4.432, 22.913], [9.31, 6.177, 24.875], [5.39, 2.781, 21.038], [1.297, 7.922, 23.114], [4.027, 7.72, 20.782], [5.431, 9.679, 23.398], [6.799, 9.73, 18.726], [5.666, 0.853, 19.475], [6.547, 7.929, 23.104], [8.357, 6.99, 18.129], [0.812, 6.289, 16.581], [1.659, 2.478, 17.397], [9.805, 6.272, 16.836], [3.268, 8.627, 16.097], [3.992, 0.481, 16.22], [7.273, 3.333, 13.242], [5.101, 9.281, 17.658], [7.336, 7.864, 19.676], [2.268, 8.248, 20.137], [6.053, 1.687, 15.472], [9.61, 1.412, 16.239], [8.087, 3.093, 14.552], [5.601, 4.601, 19.079], [4.694, 1.902, 16.12], [4.636, 9.484, 16.222], [9.927, 7.7, 19.19], [1.298, 9.297, 17.61], [7.881, 2.14, 16.252], [4.425, 5.355, 16.952], [1.332, 10.156, 15.372], [5.318, 5.808, 18.105], [1.739, 8.965, 16.196], [3.691, 2.8, 15.406], [1.652, 6.449, 17.838], [2.862, 2.8, 21.186], [5.544, 9.225, 15.125], [8.534, 8.837, 12.273]]}, "run_times": ["melt and quench of 2 cells with the learned potential PET-MAD, 64 runs (172 atoms): 2,113 to 5,304 s each on 4 vCPUs (AMD EPYC, Intel Xeon).", "r²SCAN relaxation, 128 runs (172 atoms): 117 to 1,075 s each on 16 vCPUs (AMD EPYC, Intel Xeon).", "HSE06 single point, 4 runs (172 atoms): 440 to 732 s each on 16 vCPUs (AMD EPYC, Intel Xeon)."]}